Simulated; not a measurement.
{"formula": "NdRu4B4", "space_group": "I4_1/acd", "property": "orbital make-up of the electronic states", "method": {"name": "r²SCAN, with Löwdin's projections of the states", "program": "our DFT code", "known_error": "In our tests on 61 crystals, our DFT code and VASP agreed within 0.05 eV on a centre and 1 point on a share nine times in ten, but another choice of orbitals often changes a share by 10 to 60% of itself, and typically moves a centre by 0.1 eV, or by 0.3 for an early metal's d and 0.7 for a metal's p."}, "notes": ["Our DFT code projects the states on free atoms' orbitals, made orthogonal by Löwdin's method, and our own script averages over energy, so counts and shares are approximate.", "A shell's centre is the mean energy of the middle 80% of its filled states, over all its element's atoms, and its marks are the means around their 10% and 90% points. Its count includes its share of the bonds, so a formally empty shell has one too.", "Energies are from the Fermi level, and states are counted down to −12 eV, or −17 for Nd 5d and B 2p. A shell may have gaps between its marks, so its centre is a mean and needn't be a level. Weight in a distant band can pull a mark far out, and the centre too.", "Densities of states are of both spins, and are converged to about 5%, except beside narrow peaks and in dips. Those at the Fermi level are averaged over about 0.1 eV, so beside a steep edge they take in its tail.", "The rest of the states lies in shells that aren't named, such as most elements' outer s, or in no orbital, as between the atoms. Most metals' empty p shells aren't projected on, so their neighbours' counts and shares take in part of that weight.", "The d shell of Nd is wide enough to take in part of the neighbours' states, so its weight in the filled states and at the Fermi level can be too high.", "The remaining notes are on the crystal's structure and ground state.", "A real form can lie above another if it is made at high pressure or temperature. DFT can also misrank two forms, as r²SCAN puts rutile above anatase, and hcp Co above bcc.", "Nd is calculated as trivalent, with its 4f electrons held in the core, so their moment and levels are left out. Its PAW file is pslibrary's, regenerated with an added f projector that was set by agreement with VASP."], "caution": "The crystal's structure or ground state is in some doubt; see the notes after the results.", "values": {"filled_shells": {"Nd 5d": {"electrons_per_atom": 2.1, "centre_eV": -2.95, "lower_mark_eV": -7.9, "upper_mark_eV": -0.4}, "Ru 4d": {"electrons_per_atom": 7.2, "centre_eV": -2.73, "lower_mark_eV": -5.9, "upper_mark_eV": -0.5}, "B 2p": {"electrons_per_atom": 2.4, "centre_eV": -4.07, "lower_mark_eV": -7.1, "upper_mark_eV": -1.3}}, "states_at_the_fermi_level_per_eV_per_atom": 0.76, "mean_states_per_eV_per_atom_in_ranges_from_the_fermi_level": {"−1.5 to 0 eV": 0.83, "−0.3 to 0 eV": 0.91, "0 to 0.3 eV": 0.37, "0 to 1.5 eV": 0.28}, "shares_at_the_fermi_level_percent": {"Ru 4d": 74, "B 2p": 13, "Nd 5d": 7, "the rest": 7}, "states_at_the_fermi_level_per_eV_per_atom_of_its_element": {"Nd 5d": 0.47, "Ru 4d": 1.26, "B 2p": 0.22}}, "structure": {"origin_choice": 2, "cell": {"a": 7.513, "c": 15.078}, "sites": [["Nd", "8b", 0, 0.25, 0.125], ["Ru", "32g", 0.1154, 0.1049, 0.4365], ["B", "32g", 0.1439, 0.0837, 0.2935]], "relaxed_in": "r²SCAN", "starting_structure": "a calculated one from the Materials Project"}, "ground_state": {"method": "r²SCAN", "program": "our DFT code", "energy_above_hull_meV_per_atom": 36, "magnetic_order_without_4f_moments": "none"}, "notes_on_the_results": {"notes": ["Within 1.5 eV of the Fermi level the density of states, per eV and atom and averaged over about 0.1 eV, is highest (0.95) at −0.55 eV. It stays above half of that from −2.73 to +0.13 eV, which reaches beyond those 1.5 eV. Within 1.5 eV of the Fermi level it is lowest (0.029) at +0.45 eV.", "The remaining notes are on the crystal's structure and ground state.", "Another structure of this formula, one built by analogy with a form of NdOs₄B₄, in space group P4_2/n, lies 35 meV per atom below the crystal."]}, "run_times": {"this_property": ["Our DFT code, r²SCAN single point with density of states (36 atoms, 6×6×6 k-mesh, 10×10×10 k-mesh for the density of states): 84 s on 16 vCPUs (AMD EPYC)."]}}